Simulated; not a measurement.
{"formula": "C24H20N4O4", "space_group": "P-1", "property": "effective masses", "method": {"name": "r²SCAN+rVV10 without spin–orbit coupling or phonons, as the bare bands' conductivity masses, averaged over each edge's carriers at 300 K", "program": "The DFT code and BoltzTraP2 26.3.1", "known_error": "We have no test on crystals of molecules or on bands as narrow as its electrons', whose masses depend strongly on the functional, and whose real carriers often hop as small polarons."}, "notes": ["A carrier's mass is the harmonic mean over directions.", "The distance to the next band is the least at one k-point, among the states within 0.1 eV of the edge.", "Coordinates of k are in the reciprocal axes of the conventional cell.", "The remaining notes are on the crystal's structure and ground state.", "In a crystal of molecules, the gap in r²SCAN+rVV10 was typically 35 to 45% narrower than by G₀W₀ in our tests."], "structure": {"cell": {"a": 7.468, "b": 8.823, "c": 8.931, "alpha": 61.06, "beta": 73.02, "gamma": 69.14}, "sites": [["C", "2i", 0.0242, 0.0131, 0.3345], ["C", "2i", 0.0308, 0.1327, 0.5241], ["C", "2i", 0.0558, 0.1468, 0.357], ["C", "2i", 0.1179, 0.3029, 0.2028], ["C", "2i", 0.2491, 0.8063, 0.0433], ["C", "2i", 0.3233, 0.4682, 0.596], ["C", "2i", 0.3255, 0.9509, 0.9384], ["C", "2i", 0.3573, 0.6885, 0.8342], ["C", "2i", 0.3919, 0.4382, 0.4481], ["C", "2i", 0.4258, 0.9601, 0.776], ["C", "2i", 0.4295, 0.5317, 0.6486], ["C", "2i", 0.4423, 0.8324, 0.7229], ["H", "2i", 0.0404, 0.029, 0.2036], ["H", "2i", 0.056, 0.2371, 0.5406], ["H", "2i", 0.1731, 0.7816, 0.1731], ["H", "2i", 0.1826, 0.449, 0.6688], ["H", "2i", 0.2022, 0.5692, 0.0857], ["H", "2i", 0.2683, 0.4697, 0.8943], ["H", "2i", 0.308, 0.0526, 0.9803], ["H", "2i", 0.3015, 0.3999, 0.4038], ["H", "2i", 0.4919, 0.0705, 0.6902], ["H", "2i", 0.5187, 0.8417, 0.5972], ["O", "2i", 0.128, 0.4254, 0.2342], ["O", "2i", 0.1572, 0.3029, 0.0566], ["N", "2i", 0.2661, 0.6814, 0.9917], ["N", "2i", 0.352, 0.5564, 0.8011]], "relaxed_in": "r²SCAN+rVV10", "starting_structure": "a measured one from the Crystallography Open Database"}, "values": {"electron_mass_mₑ": 3.6, "electron_masses_by_direction_mₑ": {"at 2° from [11−1]": 1.9, "at 6° from [1−1−1]": 5.3, "at 14° from [1−11]": 7.5}, "electron_density_of_states_mass_mₑ": 5.4, "effective_density_of_conduction_states_at_300_K_per_cm3": 3.2e+20, "conduction_bottom_at": "near k = (−0.19, 0.2, 0.1)", "distance_to_the_next_conduction_band_eV": 0.17, "hole_mass_mₑ": 2.4, "hole_masses_by_direction_mₑ": {"at 13° from c": 0.92, "at 14° from the normal to the ac plane": 8.2, "at 10° from the normal to the bc plane": 36}, "hole_density_of_states_mass_mₑ": 4.3, "effective_density_of_valence_states_at_300_K_per_cm3": 2.3e+20, "valence_top_at": "zone-boundary point k = (0, 0.5, 0)", "distance_to_the_next_valence_band_eV": 0.92}, "ground_state": {"method": "r²SCAN+rVV10", "program": "dft", "energy_above_hull_meV_per_atom": 182, "magnetic_order": "none"}, "notes_on_the_results": {"notes": ["The remaining notes are on the crystal's structure and ground state.", "Its volume ends 8% smaller than in the measured structure from which it began. The calculation leaves out thermal and zero-point expansion."]}, "run_times": {"this_property": ["r²SCAN+rVV10 single point with band energies, 6 runs (52 atoms, 3×3×3 k-mesh): from 7 s (bands at 1 k-point) to 37 s (bands at 320 k-points) on 16 vCPUs (AMD EPYC), summing to 2.5 min.", "BoltzTraP2, band interpolation and Boltzmann transport (52 atoms, 4 bands, 571 irreducible k-points): 6 s on 4 vCPUs (AMD EPYC).", "Together these used 41 vCPU-minutes."]}}